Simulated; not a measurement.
{"formula": "Zr3Pd3Zn2Al", "space_group": "Amm2", "property": "optical response and colour of a metal", "method": {"name": "r²SCAN", "program": "dft", "known_error": "In our tests on 21 metals, its reflectance near 633 nm missed the measured one by 4 percentage points in the median, but by 19 to 28 in copper, TiN and AuAl₂, and in an earlier test by 38 in VN."}, "notes": ["The spectrum is that of independent particles, without local fields or spin–orbit coupling. The free electrons' damping isn't calculated, but taken as 0.1 eV. The transitions between bands are smeared by 0.1 eV, and their lifetimes, which would smooth peaks and dips, are left out.", "A reflectance is a flat surface's at normal incidence, and the colour is that of its mirror reflection in daylight. They and ε are means over polarisations. The film is free-standing and has that mean ε, and the sunlight is AM1.5G. The sphere is far smaller than the wavelength, and a value for a range is a mean over photon energy.", "The lowest plasmon is taken as the first energy at which ε₁ rises through zero with an ε₂ under 2, or under 5 if that zero is sharp. The strongest peak of energy loss can lie far higher. Over 8 eV ε₁ often grazes zero, so the plasmon can be many eV wide, and another zero could have counted. Its energy hasn't been tested against measurement."], "structure": {"cell": {"a": 3.502, "b": 12.541, "c": 7.125}, "sites": [["Zr", "2a", 0, 0, 0], ["Zr", "4d", 0, 0.2035, 0.4067], ["Pd", "2a", 0, 0, 0.6033], ["Pd", "4e", 0.5, 0.1632, 0.109], ["Zn", "4e", 0.5, 0.1351, 0.7356], ["Al", "2b", 0.5, 0, 0.3496]], "relaxed_in": "r²SCAN", "starting_structure": "a calculated one from the Open Quantum Materials Database"}, "values": {"unscreened_plasma_energy_of_free_electrons_eV": 3.34, "least_unscreened_plasma_energy_over_polarisations_eV": 2.06, "polarisation_of_plasmon_and_onset": "along a", "lowest_plasmon_eV": 13.96, "interband_onset_eV": null, "reflectance_percent": {"450 nm": 53, "550 nm": 58, "633 nm": 60, "650 nm": 60}, "permittivity_at_633_nm": {"ε1": -2.4, "ε2": 27}, "interband_ε2": {"0.5 eV": 73, "0.75 eV": 35, "1 eV": 25, "1.25 eV": 25, "1.5 eV": 26, "2 eV": 25, "3 eV": 13, "5 eV": 9.8}, "plasmonic_quality_−ε1/ε2_at_633_nm": 0.09, "colour_CIELAB": {"L*": 81, "a*": -1, "b*": 5, "C*": 5}, "sunlight_absorbed_by_an_opaque_piece_percent": 42, "daylight_through_a_10_nm_film_percent": 20, "width_of_hyperbolic_range_eV": 0.0, "absorption_of_a_small_sphere_in_water_um2_per_um3": {"400 to 700 nm": 15, "700 to 1350 nm": 4.6}, "mean_interband_ε2_from_800_to_2500_nm": 34}, "ground_state": {"method": "r²SCAN", "program": "dft", "energy_above_hull_meV_per_atom": 0, "magnetic_order": "none"}, "notes_on_the_results": {"notes": ["The free electrons' plasma energy is 3.34 eV (4.8 along a, 2.5 along b and 2.1 along c). The plasmon is given for light polarised along a, where the crystal conducts best. That polarisation's ε₁ first rises through zero at 1.21 eV, but with an ε₂ of 19 that is too damped to count as a plasmon. The lowest zero that is sharp, or has little loss, is the plasmon at 13.96 eV.", "Up to 8 eV, the mean ε₂ of the transitions between bands has a local peak of 32 at 1.7 eV. For light polarised along a, the ε₂ of the transitions between bands is already over 1 at 0.3 eV, the lowest energy that is looked at, so no onset is given. A clear window, in which it stays under 1 just above the plasmon, is looked for only where the plasmon lies under 5 eV.", "At 633 nm, depending on the polarisation, it reflects 57% along a, 60% along b and 62% along c, a contrast of 5 points.", "The absorption of a small sphere of it in water has no strong, clear peak between 0.5 and 5 eV, but rises to 50 μm² per μm³ by 5 eV. The sphere's plasmon needs ε₁ near −3.5 and a small ε₂.", "From 4.09 eV to 4.97 eV, ε₁ is negative for one polarisation and positive for another, and that is the widest of several such stretches. But to count as hyperbolic it has to be larger in size than ε₂ in both, and no such range is 0.05 eV wide. Within that stretch it comes nearest at 4.48 eV, where ε is −2.2 + 10i along a, 1.7 + 8.3i along b and 1.8 + 8.1i along c."]}, "run_times": {"this_property": ["r²SCAN single point with independent-particle optics (9 atoms, 396 k-points, 198-point k-mesh for the optics, 138 bands, k·p interpolation between the k-points): 1.8 min on 4 vCPUs (AMD EPYC)."]}}